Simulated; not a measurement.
{"reaction": "Mg(acac)2(PH3) → Mg(acac)2 + PH3", "what": "Loss of PH3 from bis(acetylacetonato)(phosphine)magnesium as a neutral molecule, in the gas", "ligands": {"acac": "acetylacetonato", "PH3": "phosphine"}, "about": "Each species is calculated as one uncharged molecule in vacuum, in its lowest form found, whatever its form in a real solid, liquid or vapour. Molecules are chosen to fill series, and some have never been made.", "series": ["Loss of L from Mg(acac)2L as a neutral molecule, in the gas"], "method": {"program": "The DFT code, in Gaussian basis sets, with all electrons and scalar relativity (X2C).", "structures": "Shapes, conformers and spins were searched with the learned potential OrbMol-v2. The lowest few of each spin were then relaxed in PBE0-D3(BJ), which also gave the harmonic vibrations. That used x2c-TZVPPall on C and H, and the energies' basis on other atoms.", "energies": "Single points on those structures, each with a search for lower electronic states, in x2c-TZVPPall (quadruple zeta from K on) with added diffuse functions, and with no counterpoise correction. Open shells are unrestricted, and so is a singlet where that lowers it. Each species has the spin that is lowest in ωB97M-V, which is the main method. ωB97M(2) is a double hybrid.", "CCSD(T)": "On restricted Hartree–Fock orbitals, in x2c-TZVPPall, plus MP2's change on going to x2c-QZVPPall with added diffuse functions. Hf to Hg instead have cc-pwCVTZ-PP and cc-pwCVQZ-PP, with core potentials. The valence is correlated, with any shells just under it, and the rest is frozen. It isn't extrapolated to a complete basis.", "thermal_terms": "An ideal gas at 1 bar, of rigid rotors with PBE0-D3(BJ)'s unscaled harmonic vibrations. The entropy of modes under about 100 cm⁻¹ is damped by Grimme's formula. Only one conformer counts, so entropies and free energies of floppy molecules are rough. All the methods share these terms, and the spin–orbit shift.", "charges_and_bond_orders": "Intrinsic charges and spin populations come from the DFT code's own form of intrinsic atomic orbitals, and bond orders are Wiberg–Mayer indices in similar orbitals.", "spin_orbit_coupling": "Only degenerate radicals' first-order lowering is counted, from their PBE0 orbitals, or for a free atom from the DFT code's built-in PBE atom."}, "check_against_measurements": "This reaction counts as unchecked, as the check had too few cases like it. On 25 measured binding enthalpies of neutral ligands (mostly CO on transition metals, and amines and ethers on group 13), ωB97M-V is off by a mean of 13 kJ/mol (12%), and misses the marks that were set beforehand.", "check_of_the_search": "Of 139 random reactions that were searched again, with 2.5 times the effort and other random starts, 0 of 263 species and 2 of 32 saddles came out over 4 kJ/mol lower. The largest fall in a barrier was 41 kJ/mol (13%). The reaction enthalpies moved by a mean of 0.1 kJ/mol (0.04%). That leaves out 1 whose repeat hadn't ended.", "products_less_reactants": {"enthalpy_at_298_K_kJ_per_mol": {"ωB97M-V": 11.3, "PBE0-D3(BJ)": 11.4, "r²SCAN-D4": 10.0, "ωB97M(2)": 10.1, "CCSD(T)": 10.4}, "agreement": "The 5 values agree on its sign. They span 1 kJ/mol, or 13% of ωB97M-V's.", "its_parts_kJ_per_mol": {"ωB97M-V electronic energy": 16.5, "spin–orbit shift": 0.0, "PBE0-D3(BJ) zero-point energy": -3.0, "heating to 298 K": -2.2}, "PBE0-D3(BJ)_entropy_at_298_K_J_per_mol_K": 108, "ωB97M-V_Gibbs_energy_at_1_bar_kJ_per_mol": {"298 K": -21, "500 K": -46, "700 K": -71}, "D3(BJ)_dispersion's_part_of_PBE0's_value_kJ_per_mol": 13.8}, "the_broken_bond_in_PBE0-D3(BJ)": {"ligand": "PH3", "binds": "not bonded to the centre", "distances_Å": {"Mg–P": 3.264}, "bond_order": 0.05, "ligand's_intrinsic_charge_e": 0.01, "ligand's_Bader_charge_e": 0.02, "electronic_energy_to_part_the_unrelaxed_fragments_kJ_per_mol": 20, "their_relaxation_afterwards_kJ_per_mol": {"the rest": -4, "the ligand": 0}}, "ceilings_on_the_rate": {"method": "A rough ceiling, as no path was searched: the equilibrium constant, times the rate at which the two products would rejoin if every collision of hard spheres 5 Å across did so, and at most kT/h. A barrier to rejoining, a change of spin or the need to line up makes the real rate lower, perhaps by powers of ten. It's the forward rate alone, in the high-pressure limit, so a small molecule at a reactor's pressure can be far slower, and a surface far faster. The rates aren't checked against measurements, and an error of 10 kJ/mol changes one 8-fold at 300 °C. The methods share their entropies, whose error can be tenfold too, and isn't in the spread.", "200 °C": "In every method it's at the cap that kT/h sets, 10^13.0 per s, so the energies don't limit it.", "300 °C": "In every method it's at the cap that kT/h sets, 10^13.1 per s, so the energies don't limit it.", "400 °C": "In every method it's at the cap that kT/h sets, 10^13.1 per s, so the energies don't limit it."}, "species": [{"species": "Mg(acac)2(PH3)", "name": "bis(acetylacetonato)(phosphine)magnesium", "formula": "C10H17MgO4P", "spin": "singlet", "starts_relaxed": {"by the learned potential": 48, "by DFT, until clearly higher": 4}, "in_PBE0-D3(BJ)": {"bonds_to_the_centre": [{"ligand": "acac", "count": 2, "binds": "by 2 of its 2 possible donor atoms", "distances_Å": {"Mg–O": [1.948, 1.948]}, "sum_of_those_bonds'_orders": 0.31, "ligand's_intrinsic_charge_e": -0.83}, {"ligand": "PH3", "count": 1, "binds": "not bonded to the centre", "distances_Å": {"Mg–P": 3.264}, "bond_order": 0.05, "ligand's_intrinsic_charge_e": 0.01}], "angles_degrees": {"O–Mg–O": [91, 94, 112, 124]}, "centre's_charge_e": {"intrinsic": 1.65, "Bader": 1.77}, "dipole_moment_D": 0.97, "highest_filled_level_eV": -6.51, "orbital_gap_eV": 5.33, "zero_point_energy_kJ_per_mol": 660.2, "entropy_at_298_K_J_per_mol_K": 650, "strongest_harmonic_infrared_bands_[cm⁻¹,km/mol]": [[1453, 426], [1474, 149], [1521, 648], [1573, 868], [1654, 1130]], "atoms_Å": "Mg 0.000 0.000 0.000; C -1.372 0.384 -3.980; C -0.899 0.768 -2.609; O -0.737 -0.184 -1.794; C -0.674 2.123 -2.327; C -0.264 2.636 -1.088; C -0.102 4.120 -0.938; O -0.012 1.947 -0.059; H -0.648 -0.303 -4.424; H -1.508 1.241 -4.636; H -2.314 -0.161 -3.890; H -0.856 2.832 -3.121; H -0.341 4.666 -1.848; H 0.928 4.336 -0.644; H -0.743 4.466 -0.125; C -2.051 -1.903 3.204; C -0.928 -1.536 2.280; O -1.204 -0.703 1.373; C 0.332 -2.125 2.472; C 1.454 -1.868 1.682; C 2.745 -2.563 1.994; O 1.480 -1.073 0.693; H -1.754 -2.624 3.963; H -2.875 -2.311 2.615; H -2.422 -0.996 3.687; H 0.440 -2.825 3.287; H 3.516 -1.813 2.186; H 2.668 -3.231 2.849; H 3.064 -3.131 1.117; P 2.773 0.414 -1.671; H 3.390 1.086 -2.759; H 3.287 -0.855 -2.033; H 3.828 0.694 -0.768"}}, {"species": "Mg(acac)2", "name": "bis(acetylacetonato)magnesium", "formula": "C10H14MgO4", "spin": "singlet", "starts_relaxed": {"by the learned potential": 32, "by DFT, until clearly higher": 1}, "in_PBE0-D3(BJ)": {"bonds_to_the_centre": [{"ligand": "acac", "count": 2, "binds": "by 2 of its 2 possible donor atoms", "distances_Å": {"Mg–O": [1.942, 1.942]}, "sum_of_those_bonds'_orders": 0.32, "ligand's_intrinsic_charge_e": -0.83}], "angles_degrees": {"O–Mg–O": [93, 118]}, "centre's_charge_e": {"intrinsic": 1.66, "Bader": 1.77}, "dipole_moment_D": 0.0, "highest_filled_level_eV": -6.64, "orbital_gap_eV": 5.39, "zero_point_energy_kJ_per_mol": 594.4, "entropy_at_298_K_J_per_mol_K": 547, "strongest_harmonic_infrared_bands_[cm⁻¹,km/mol]": [[547, 156], [1452, 447], [1520, 630], [1573, 917], [1651, 1184]], "atoms_Å": "Mg 0.000 0.000 0.000; C -1.917 2.433 2.884; C -1.479 1.197 2.156; O -0.734 1.383 1.150; C -1.909 -0.053 2.619; C -1.576 -1.283 2.035; C -2.111 -2.546 2.641; O -0.843 -1.427 1.013; H -2.450 3.083 2.188; H -1.032 2.980 3.217; H -2.553 2.216 3.739; H -2.544 -0.071 3.492; H -1.272 -3.189 2.917; H -2.732 -2.364 3.515; H -2.689 -3.083 1.887; C 4.027 -0.095 -1.298; C 2.530 -0.033 -1.365; O 1.925 -0.063 -0.254; C 1.909 0.052 -2.618; C 0.524 0.116 -2.825; C 0.000 0.206 -4.227; O -0.348 0.107 -1.908; H 4.389 0.743 -0.698; H 4.321 -1.009 -0.778; H 4.495 -0.068 -2.280; H 2.545 0.069 -3.491; H -0.595 1.116 -4.325; H 0.792 0.207 -4.973; H -0.672 -0.635 -4.408"}}, {"species": "PH3", "name": "phosphine", "formula": "H3P", "smiles": "P", "spin": "singlet"}], "notes_on_the_results": {"remarks": ["In the lowest form found, PH3 is only loosely held, over 1.3 times the sum of the covalent radii from the centre."]}, "run_times": ["search over shapes, conformers and spins, with the learned potential OrbMol-v2, 3 runs (4 to 33 atoms): 8 to 390 s each on 4 vCPUs (AMD EPYC).", "PBE0-D3(BJ) relaxations and vibrations, in the DFT code, 2 runs (29 to 33 atoms): 224 to 696 s each on 16 vCPUs (AMD EPYC).", "single points in four functionals, with PBE0's charges and bond orders, in the DFT code, 2 runs (29 to 33 atoms): 150 to 163 s each on 16 vCPUs (AMD EPYC).", "PBE0-D3(BJ) relaxations and vibrations, in the DFT code (4 atoms): 8 s on 4 vCPUs (AMD EPYC).", "single points in four functionals, with PBE0's charges and bond orders, in the DFT code (4 atoms): 8 s on 4 vCPUs (AMD EPYC).", "CCSD(T) in a triple-zeta basis, and MP2 in a quadruple-zeta one, in the DFT code, 2 runs (29 to 33 atoms): 49 to 72 s each on one H200.", "CCSD(T) in a triple-zeta basis, and MP2 in a quadruple-zeta one, in the DFT code (4 atoms): 4 s on 4 vCPUs (AMD EPYC).", "PBE0-D3(BJ) single points of the two unrelaxed fragments, in the DFT code (29 atoms): 31 s on 8 vCPUs (AMD EPYC)."]}